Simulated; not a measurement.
{"formula": "Na2SiO2(OH)2·4H2O", "space_group": "P-1", "property": "relaxed structure and formation energy", "method": {"name": "r²SCAN+rVV10", "program": "dft", "known_error": "On molecular and organic crystals with hydrogen in our tests, none with a Hubbard U, it put 14 formation energies 0.1 eV per atom below their measured enthalpies, and made volumes 5% too small, on average. Its competing phases and elements may have used one too. Put on one zero, their energies agreed within 0.13 meV per atom in nine of ten, but about one magnetic run in fifty ended in another state."}, "notes": ["A learned potential took the relaxation's first steps, and DFT finished it. No distortion of lower symmetry was looked for, except any that an order of spins or orbitals brings, so the crystal may be unstable against one.", "The hull is built from a list of measured and predicted phases of these elements, in the same method. Most of those were relaxed by a learned potential and then loosely by DFT, which in a few left the potential's cell as it was.", "The formation energy leaves out zero-point energy, which matters with so much hydrogen.", "A label such as Na1 counts that element's sites, in the structure's order.", "Our list of phases has no other structure of this formula, so none was compared.", "The gap in r²SCAN+rVV10 is typically 20 to 30% too narrow, by our tests."], "structure": {"cell": {"a": 6.593, "b": 7.843, "c": 8.425, "alpha": 108.71, "beta": 98.05, "gamma": 105.1}, "sites": [["Na", "2i", 0.129, 0.3133, 0.1612], ["Na", "2i", 0.3168, 0.5429, 0.6502], ["H", "2i", 0.0062, 0.8437, 0.2143], ["H", "2i", 0.0703, 0.7697, 0.5797], ["H", "2i", 0.1395, 0.1671, 0.4131], ["H", "2i", 0.1533, 0.469, 0.8915], ["H", "2i", 0.2488, 0.1908, 0.8454], ["H", "2i", 0.2821, 0.9181, 0.4399], ["H", "2i", 0.2912, 0.6869, 0.9879], ["H", "2i", 0.3846, 0.6795, 0.4051], ["H", "2i", 0.422, 0.139, 0.0422], ["H", "2i", 0.4586, 0.68, 0.2385], ["Si", "2i", 0.4699, 0.0359, 0.2667], ["O", "2i", 0.0868, 0.2745, 0.4215], ["O", "2i", 0.1286, 0.2398, 0.8729], ["O", "2i", 0.1722, 0.5959, 0.8868], ["O", "2i", 0.2598, 0.9761, 0.3511], ["O", "2i", 0.3254, 0.8167, 0.5766], ["O", "2i", 0.3847, 0.1541, 0.1551], ["O", "2i", 0.4198, 0.5964, 0.3032], ["O", "2i", 0.4876, 0.1483, 0.857]], "relaxed_in": "r²SCAN+rVV10", "before_relaxation": {"source": "a calculated one from the Materials Project", "space_group": "P-1", "cell": {"a": 6.676, "b": 7.961, "c": 8.587, "alpha": 108.88, "beta": 98.58, "gamma": 104.31}, "sites": [["Na", "2i", 0.1315, 0.3166, 0.1623], ["Na", "2i", 0.3131, 0.5418, 0.6506], ["H", "2i", 0.0046, 0.8415, 0.2116], ["H", "2i", 0.0746, 0.772, 0.58], ["H", "2i", 0.1368, 0.1669, 0.4102], ["H", "2i", 0.1558, 0.4686, 0.8921], ["H", "2i", 0.2517, 0.1948, 0.8475], ["H", "2i", 0.282, 0.9214, 0.4369], ["H", "2i", 0.2923, 0.6863, 0.9883], ["H", "2i", 0.3873, 0.6829, 0.4074], ["H", "2i", 0.4255, 0.1375, 0.0436], ["H", "2i", 0.458, 0.6807, 0.2402], ["Si", "2i", 0.47, 0.0338, 0.2664], ["O", "2i", 0.0812, 0.2732, 0.4202], ["O", "2i", 0.1304, 0.2434, 0.8737], ["O", "2i", 0.1741, 0.5952, 0.8874], ["O", "2i", 0.2574, 0.9764, 0.3464], ["O", "2i", 0.3275, 0.8226, 0.5747], ["O", "2i", 0.3892, 0.1541, 0.1558], ["O", "2i", 0.4208, 0.5989, 0.3055], ["O", "2i", 0.4882, 0.1507, 0.8572]]}}, "values": {"formation_energy_eV_per_atom": -1.513, "energy_above_hull_meV_per_atom": 3, "cohesive_energy_eV_per_atom": 4.05, "band_gap_eV": 5.13, "gap_is_direct": false, "least_direct_gap_eV": 5.22, "density_g_per_cm3": 1.82, "volume_Å3_per_atom": 9.2, "magnetic_order": "none", "dimensions_of_bonding": 1, "is_polar": false, "nearest_neighbours_Å": {"H–O": 0.98, "Si–O": 1.61, "Na–O": 2.29}, "neighbours": {"Na1": "5 O at 2.30 to 2.35 Å [NaO₅ square pyramid]", "Na2": "5 O at 2.29 to 2.52 Å", "H1, H2, H4, H5, H6, H7, H8 and H9": "1 O at 0.98 to 1.01 Å, facing 1 O at 1.63 to 1.73 Å (O–H···O 164 to 179°)", "H3 and H10": "1 O at 0.98 to 0.99 Å, facing 1 O at 1.76 to 1.84 Å (O–H···O 166 to 172°)", "Si": "4 O at 1.61 to 1.67 Å [SiO₄ tetrahedron, angles 101 to 115°]", "O1, O3 and O7": "2 H at 0.98 to 1.00 Å (103 to 107° apart) and 2 Na at 2.29 to 2.35 Å (Na–O–Na 97 to 111°)", "O2": "2 H at 0.98 and 0.99 Å (109° apart) and 1 Na at 2.31 Å", "O4": "1 H at 1.01 Å and 1 Si at 1.67 Å", "O5": "1 Si at 1.62 Å and 1 Na at 2.41 Å", "O6": "1 H at 0.99 Å, 1 Si at 1.66 Å and 2 Na at 2.34 and 2.52 Å", "O8": "1 Si at 1.61 Å"}, "shortest_distances_of_other_pairs_Å": {"Na–Si": 3.03, "Na–Na": 3.5}, "lowest_mixture_of_other_formulas": [{"formula": "Na2SiO2(OH)2·5H2O", "space_group": "P2_1", "share_of_atoms": 0.952, "formation_energy_eV_per_atom": -1.462, "structure_is_from": "the Materials Project"}, {"formula": "Na2SiO3", "space_group": "Cmc2_1", "share_of_atoms": 0.048, "formation_energy_eV_per_atom": -2.585, "structure_is_from": "the Materials Project"}], "energy_above_that_mixture_meV_per_atom": 3}, "measured": ["Measured: density 1.749 g/cm³.", "Measured: density 1.75 g/cm³ (triclinic).", "Measured: density 1.8 g/cm³.", "Measured: formation enthalpy -720 kcal/mol for Na2SiO3(H2O)5 (298 K).", "Measured: formation enthalpy -1.487 eV/atom (298 K)."], "notes_on_the_results": {"notes": ["Through its 5 O, Na1 shares an edge with 1 Na, and corners with 2 Na (Na–O–Na 109 to 111°) and 1 Si. Through its 5 O, Na2 shares edges with 1 Na and 1 Si, and corners with 2 Na (Na–O–Na 109 to 111°). Through its 4 O, Si shares an edge with 1 Na, and a corner with 1 Na.", "The strongest bonds, judged by their lengths, form chains, and the shortest contact between those is H–O at 1.63 Å. Between atoms other than H it is O–O at 2.63 Å.", "The formation energy is relative to bcc Na, H₂ molecules, diamond Si and O₂ molecules.", "The relaxed crystal is itself among the listed phases, one from the Materials Project, and the Materials Project or the COD lists a sample in its space group.", "No moments survive from a start with parallel spins.", "The band gap is indirect, from the zone-boundary point k = (0.5, −0.5, 0) to Γ. The least direct gap lies at Γ. Here k is in the reciprocal axes of the conventional cell."]}, "run_times": {"relaxation_and_ground_state": ["The learned potential PET-MAD, first guess at the structure, which DFT may not use (42 atoms): 14 s on 4 vCPUs (Intel Xeon).", "r²SCAN+rVV10 single point (42 atoms, 36 k-points, spin-polarised): 13 s on 16 vCPUs (AMD EPYC).", "r²SCAN+rVV10 relaxation, 2 runs (42 atoms): 18 s (120 k-points, 2 steps) and 21 s (36 k-points, 9 steps) on 16 vCPUs (AMD EPYC).", "r²SCAN+rVV10 single point with band energies, 2 runs (42 atoms, 36 k-points): 12 s (bands at 30 k-points) and 21 s (bands at 145 k-points) on 16 vCPUs (AMD EPYC).", "Together these used 24 vCPU-minutes."]}}